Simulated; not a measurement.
{"series": "Guests put into the same voids of amorphous Ti₄₂Si₈N₅₀, in which only the guest changes", "guest": "Ta", "host": "amorphous Ti₄₂Si₈N₅₀", "what": "One extra Ta atom, put in turn into each cell's roomiest void and the roomiest that lies 4.5 Å or more from that, and the lowest way that was found out of the place in which it comes to rest. That can be the site of a host atom, which it has pushed away. These are single hops, often uphill or with neighbours moving too, and not a path across the film.", "method": "Plane-wave PAW DFT in our DFT code, in neutral cells at the host's own lattice, with a Gaussian smearing of 0.1 eV and no vibrational terms. r²SCAN relaxed the atoms to about 0.025 eV/Å, and ran climbing-image elastic bands to 0.06, at the one k-point (¼, ¼, ¼) and without the program's default test that a top has only one unstable direction. Its energies are single points with a search for lower electronic states, on a shifted 2×2×2 mesh, with a smooth cutoff centred on 510 eV, and are extrapolated to no smearing. PBEsol and RPBE have the same structures, scaled to the host's volume in that functional, with no relaxation or search of their own, so a very low barrier can come out negative. They start from r²SCAN's state, or for a foreign guest from V to Ni afresh, with a moment on it.", "search": "The learned potential PET-MAD-S 1.6 let the guest fall, up to six times, to any lower state that it found within 2 Å or behind a barrier under 0.3 eV. It then pulled it in up to 16 directions until it rested in a well 2 Å or more away, and relaxed up to six of those paths. r²SCAN ran up to four of the lowest. From r²SCAN's start, another learned potential then made bands to up to 32 points around the guest, and r²SCAN ran up to three of the lowest. Where r²SCAN met a lower start, both searches proposed again from there, for up to six rounds in all. r²SCAN's lowest band from the last start that moves the guest 1.8 Å or more is given, with any that ends in a well preferred. In 2 of the voids a like guest's result pointed to a much lower path or site, so its path, or its whole structure with this guest in its place, was tried too, with more rounds from any lower start. ", "definitions": "The solution energy is the cell's with the guest, less the host's and that of an atom of the guest's element. Where the host relaxed to a lower state once the guest was taken out, that state is the reference (host_settled_by_eV). The barrier is the path's top over its start, and the top over the element is the sum of those two. Any settling of the glass along the path counts in its top and end. Where the guest's resting place includes the chief moves of a still lower state, which the same cell reached once a guest was taken out in another run, that one is the reference (host_settled_in_another_run_by_eV). An element's reference is its crystal, relaxed in each functional: body-centred cubic Ta. A rate is (kT/h) exp(−barrier/kT), with that prefactor assumed, for a guest that is already at the start. It ignores the hop back, and so is no rate of diffusion. Neighbours lie within 0.45 Å of the sum of the two covalent radii. Charges and volumes are Bader's, and are null where the program warned of unstable basins at or beside the guest, and for Be, whose charges proved erratic. Moments are Hirshfeld's, and in a host that is otherwise no magnet a small one on the cell alone may be an artefact. atoms_near lists those within 3.6 Å of the guest, by their x, y and z from it in Å. band is at the one k-point, and gives each image's distance of the guest from its start in Å, and its energy in eV. Of the other bands, an unfinished one was usually stopped as too high, so its top is no saddle, and one to no well ends under 0.05 eV below its top. band's_warnings are the program's own codes. estimated_change_at_a_relaxed_volume_eV comes from the pressures and the bulk modulus, and isn't included in any value.", "lab_check": "This missed its check. It rests on three loose measurements of Cu's activation energy, with a mark of 25% on average. The last probably includes the energy of solution, and our mean top over the element is 58% under it. We found no value that we could use for amorphous Ta–N, Ta–Si–N, Ti–Si–N, W–N or a carbide. In 32 scored cases in metallic glasses the same barrier was on average 53% off, and too low in all. So these single hops' barriers and rates shouldn't be taken for those of long-range diffusion. No solution energy was checked.", "known_errors": "Sites differ, so in nitrides and carbides a case's mean solution energy has a standard error of about 0.24 eV (34% of its typical size), and its mean barrier one of 0.23 eV (18%). In other hosts those are 0.16 eV (26%) and 0.18 eV (16%). A missed path leaves a barrier too high, and a missed site leaves a solution energy too high and usually its barrier too low. A settling of the glass that no run exposed counts as binding, and leaves a solution energy too low. The later rounds of the search lowered the first round's top by over 0.1 eV in 161 of 791 voids. In 5% of hops the motion across the top is chiefly the host's, so the barrier of the guest's own step may differ. In 15 cases, a search twice as hard from another seed moved 90 solution energies by a mean of 0.24 eV (31% of their mean size): 22 down and 14 up by over 0.1 eV, and at worst by 2.0. It moved 88 barriers by a mean of 0.29 eV (22% of their mean size): 22 down and 24 up by over 0.1 eV, and at worst by 2.5. It moved those 15 cases' mean barriers by a mean of 0.16 eV (12% of their mean size). Going from the one k-point to the mesh moved 1309 barriers of voids and vacancies by a mean of 0.05 eV (5% of their mean size), and a 3×3×3 mesh then moved 16 voids' barriers by a mean of 0.02 eV (1% of their mean size). VASP's r²SCAN, on the same structures, differed from 23 barriers by a mean of 0.005 eV (0.5% of their mean size). The test of a top's order left 13 voids' barriers unchanged, 12 of them in metallic glasses. Three more, in trial cells of nitrides, gave no comparison, as the repeat found a lower start. No larger cell was tried.", "the_host": {"cells": "3 periodic cells with no surface, chosen from four or five for a low energy and no strong Bragg peak, though so small a cell can be partly ordered or demixed. Learned potentials quenched them from the melt (NEP89, under 1 GPa, at about 100 and 400 K/ps; PET-MAD-S 1.6 at about 200 K/ps), with springs to keep hot anions from pairing. The learned PET-MAD-S 1.6 annealed each briefly and kept whichever of 560 or more local disturbances, swaps of unlike atoms among them, lowered it, and r²SCAN relaxed it to about zero stress. Such a glass can still settle further, and a deposited film can be more porous, less pure or crystalline.", "atoms_in_a_cell": {"N": 60, "Si": 10, "Ti": 50}, "in_r²SCAN_without_spin": {"density_g_cm3": 4.37, "one_cell's_rough_bulk_modulus_GPa": 180, "states_at_the_Fermi_level_per_eV_and_atom": 0.34, "mean_Bader_charges_e": {"N": -1.82, "Si": 1.97, "Ti": 1.79}}}, "over_the_voids": {"solution_energy_eV": {"count": 6, "r²SCAN's_range": [-1.94, 0.63], "r²SCAN's_standard_error": 0.36, "methods'_agreement_beyond_0.05_eV": {"on_each_member's_sign": {"agree": 3, "disagree": 1, "too_close_to_tell": 2}, "on_each_pair's_order": {"agree": 14, "disagree": 1}}}, "barrier_eV": {"count": 6, "r²SCAN's_range": [1.25, 2.8], "r²SCAN's_standard_error": 0.21, "methods'_agreement_beyond_0.05_eV": {"on_each_member's_sign": {"agree": 6, "disagree": 0}, "on_each_pair's_order": {"agree": 12, "disagree": 3}}}, "top_over_the_element_eV": {"count": 6, "r²SCAN's_range": [0.86], "r²SCAN's_standard_error": 0.29, "methods'_agreement_beyond_0.05_eV": {"on_each_member's_sign": {"agree": 6, "disagree": 0}, "on_each_pair's_order": {"agree": 12, "disagree": 2, "too_close_to_tell": 1}}}}, "voids": [{"cell": 1, "solution_energy_eV": {"r²SCAN": 0.63, "PBEsol": 0.02, "RPBE": 0.73}, "end_over_start_eV": {"RPBE": 1.63}, "log10_of_the_hop's_rate_per_s": {"100 °C": {"r²SCAN": -16.0, "PBEsol": -17.2, "RPBE": -12.9, "spread": 4.3}, "400 °C": {"r²SCAN": -2.9, "PBEsol": -3.5, "RPBE": -1.1, "spread": 2.4}}, "in_r²SCAN": {"start's_distance_from_the_void_Å": 1.5, "at_the_start": {"neighbours": {"N": {"count": 5, "shortest_Å": 2.02, "mean_Å": 2.16}, "Si": {"count": 1, "shortest_Å": 2.75, "mean_Å": 2.75}, "Ti": {"count": 6, "shortest_Å": 2.72, "mean_Å": 2.9}}, "charge_e": 1.76, "volume_Å³": 14.2, "moment_μB": 0.0}, "host_atoms_displaced_over_1_Å_at_the_start": {}, "rise_in_the_cell's_pressure_on_insertion_GPa": 1.07, "estimated_change_at_a_relaxed_volume_eV": {"solution_energy": -0.03, "barrier": -0.06}, "at_the_top": {"neighbours": {"N": {"count": 6, "shortest_Å": 2.06, "mean_Å": 2.34}, "Si": {"count": 2, "shortest_Å": 2.63, "mean_Å": 2.67}, "Ti": {"count": 6, "shortest_Å": 2.68, "mean_Å": 3.05}}, "charge_e": 1.51, "volume_Å³": 15.0, "moment_μB": 0.0}, "moving_most_across_the_top": "the guest", "at_the_end": {"neighbours": {"N": {"count": 5, "shortest_Å": 2.0, "mean_Å": 2.18}, "Si": {"count": 2, "shortest_Å": 2.55, "mean_Å": 2.57}, "Ti": {"count": 5, "shortest_Å": 2.54, "mean_Å": 2.86}}, "charge_e": 1.49, "volume_Å³": 14.3, "moment_μB": 0.0}, "jump_Å": 2.54, "neighbours_left_behind": 8, "other_atoms_that_moved_over_1_Å": [], "band": [[0.0, 0.0], [0.6, 0.83], [1.2, 0.65], [1.4, 0.97], [1.4, 1.59], [2.0, 2.25], [2.5, 1.89]], "other_bands'_tops_eV": ["2.81", "2.81", "1.61 (to no well)", "1.64 (to no well)", "1.64 (to no well)", "2.80 (unfinished)"], "proposed_paths_that_gave_no_band": 1, "moved_with_spin": false, "rise_in_the_cell's_pressure_from_start_to_top_GPa": 0.84}}, {"cell": 1, "solution_energy_eV": {"r²SCAN": -0.22, "PBEsol": -0.61, "RPBE": 0.01}, "barrier_eV": {"r²SCAN": 2.06, "PBEsol": 1.65, "RPBE": 2.07}, "top_over_the_element_eV": {"r²SCAN": 1.83, "PBEsol": 1.04, "RPBE": 2.07}, "end_over_start_eV": {"r²SCAN": 0.48, "PBEsol": 0.28, "RPBE": 0.63}, "log10_of_the_hop's_rate_per_s": {"100 °C": {"r²SCAN": -14.9, "PBEsol": -9.5, "RPBE": -15.0, "spread": 5.5}, "400 °C": {"r²SCAN": -2.2, "PBEsol": 0.8, "RPBE": -2.3, "spread": 3.1}}, "in_r²SCAN": {"start's_distance_from_the_void_Å": 0.6, "at_the_start": {"neighbours": {"N": {"count": 5, "shortest_Å": 2.05, "mean_Å": 2.13}, "Si": {"count": 1, "shortest_Å": 2.91, "mean_Å": 2.91}, "Ti": {"count": 11, "shortest_Å": 2.84, "mean_Å": 3.25}}, "charge_e": 1.98, "volume_Å³": 12.7, "moment_μB": 0.0, "cell's_moment_μB": 0.0}, "host_atoms_displaced_over_1_Å_at_the_start": {}, "rise_in_the_cell's_pressure_on_insertion_GPa": 0.66, "estimated_change_at_a_relaxed_volume_eV": {"solution_energy": -0.01, "barrier": 0.01}, "at_the_top": {"neighbours": {"N": {"count": 4, "shortest_Å": 2.07, "mean_Å": 2.18}, "Si": {"count": 1, "shortest_Å": 3.15, "mean_Å": 3.15}, "Ti": {"count": 7, "shortest_Å": 2.65, "mean_Å": 3.03}}, "charge_e": 1.57, "volume_Å³": 15.1, "moment_μB": 0.1, "cell's_moment_μB": 1.0}, "moving_most_across_the_top": "the guest", "at_the_end": {"neighbours": {"N": {"count": 4, "shortest_Å": 1.98, "mean_Å": 2.09}, "Si": {"count": 1, "shortest_Å": 2.63, "mean_Å": 2.63}, "Ti": {"count": 7, "shortest_Å": 2.7, "mean_Å": 2.91}}, "charge_e": 1.53, "volume_Å³": 14.5, "moment_μB": 0.0, "cell's_moment_μB": 0.7}, "jump_Å": 2.37, "neighbours_left_behind": 10, "other_atoms_that_moved_over_1_Å": ["Ti 1.6"], "band": [[0.0, 0.0], [0.1, 0.16], [0.1, 0.68], [0.3, 1.3], [1.1, 2.21], [1.6, 2.12], [2.2, 1.2], [2.3, 0.74], [2.4, 0.47]], "other_bands'_tops_eV": ["2.32", "3.10 (unfinished)", "3.28 (unfinished)"], "moved_with_spin": false, "rise_in_the_cell's_pressure_from_start_to_top_GPa": -1.02}}, {"cell": 2, "solution_energy_eV": {"r²SCAN": -1.94, "PBEsol": -2.28, "RPBE": -1.64}, "barrier_eV": {"r²SCAN": 2.8, "PBEsol": 2.86, "RPBE": 2.48}, "top_over_the_element_eV": {"r²SCAN": 0.86, "PBEsol": 0.58, "RPBE": 0.83}, "end_over_start_eV": {"r²SCAN": 1.96, "PBEsol": 1.98, "RPBE": 1.67}, "log10_of_the_hop's_rate_per_s": {"100 °C": {"r²SCAN": -24.9, "PBEsol": -25.7, "RPBE": -20.6, "spread": 5.1}, "400 °C": {"r²SCAN": -7.8, "PBEsol": -8.3, "RPBE": -5.4, "spread": 2.9}}, "in_r²SCAN": {"start's_distance_from_the_void_Å": 1.0, "at_the_start": {"neighbours": {"N": {"count": 4, "shortest_Å": 1.99, "mean_Å": 2.12}, "Si": {"count": 3, "shortest_Å": 2.63, "mean_Å": 2.92}, "Ti": {"count": 8, "shortest_Å": 2.89, "mean_Å": 3.35}}, "charge_e": 2.05, "volume_Å³": 12.8, "moment_μB": 0.0, "atoms_near": "N 0.52 1.25 1.46; N -0.24 1.41 -1.58; N -1.49 -1.18 -0.99; N 0.72 -1.93 0.83; Si 2.56 0.09 -0.58; Ti -1.31 -2.51 0.61; Ti -1.90 0.39 -2.26; Si -2.15 -0.13 2.16; Si -2.93 0.96 0.28; Ti -0.48 2.91 1.43; Ti 2.45 1.82 1.62; Ti 2.76 -1.48 1.47; Ti 1.88 -1.12 -2.76; Ti -1.61 2.95 -1.19"}, "host_atoms_displaced_over_1_Å_at_the_start": {"N": 1, "Si": 1, "Ti": 1}, "rise_in_the_cell's_pressure_on_insertion_GPa": 0.26, "estimated_change_at_a_relaxed_volume_eV": {"solution_energy": 0.0, "barrier": -0.07}, "at_the_top": {"neighbours": {"N": {"count": 3, "shortest_Å": 1.95, "mean_Å": 2.04}, "Si": {"count": 2, "shortest_Å": 2.52, "mean_Å": 2.7}, "Ti": {"count": 7, "shortest_Å": 2.7, "mean_Å": 3.18}}, "charge_e": 1.79, "volume_Å³": 14.4, "moment_μB": 0.0}, "moving_most_across_the_top": "the guest", "at_the_end": {"neighbours": {"N": {"count": 4, "shortest_Å": 1.98, "mean_Å": 2.09}, "Si": {"count": 1, "shortest_Å": 2.6, "mean_Å": 2.6}, "Ti": {"count": 8, "shortest_Å": 2.61, "mean_Å": 3.14}}, "charge_e": 1.86, "volume_Å³": 13.3, "moment_μB": 0.0}, "jump_Å": 2.1, "neighbours_left_behind": 8, "other_atoms_that_moved_over_1_Å": [], "band": [[0.0, 0.0], [0.1, 0.07], [0.2, 0.34], [0.6, 1.52], [0.9, 2.47], [1.3, 2.78], [1.6, 2.58], [1.9, 2.28], [2.0, 2.06], [2.1, 1.97]], "other_bands'_tops_eV": ["3.21", "3.15 (unfinished)", "3.20 (unfinished)"], "moved_with_spin": false, "rise_in_the_cell's_pressure_from_start_to_top_GPa": 1.51}}, {"cell": 2, "solution_energy_eV": {"r²SCAN": -0.72, "PBEsol": -1.32, "RPBE": -0.57}, "barrier_eV": {"r²SCAN": 1.64, "PBEsol": 1.72, "RPBE": 1.54}, "top_over_the_element_eV": {"r²SCAN": 0.92, "PBEsol": 0.4, "RPBE": 0.97}, "end_over_start_eV": {"r²SCAN": 0.66, "PBEsol": 0.8, "RPBE": 0.62}, "log10_of_the_hop's_rate_per_s": {"100 °C": {"r²SCAN": -9.3, "PBEsol": -10.3, "RPBE": -8.0, "spread": 2.3}, "400 °C": {"r²SCAN": 0.8, "PBEsol": 0.3, "RPBE": 1.6, "spread": 1.3}}, "host_settled_in_another_run_by_eV": {"r²SCAN": 0.22}, "in_r²SCAN": {"start's_distance_from_the_void_Å": 0.6, "at_the_start": {"neighbours": {"N": {"count": 6, "shortest_Å": 2.02, "mean_Å": 2.21}, "Si": {"count": 1, "shortest_Å": 2.78, "mean_Å": 2.78}, "Ti": {"count": 7, "shortest_Å": 2.72, "mean_Å": 3.14}}, "charge_e": 2.22, "volume_Å³": 11.5, "moment_μB": 0.0, "cell's_moment_μB": 0.1}, "host_atoms_displaced_over_1_Å_at_the_start": {"N": 1, "Si": 1, "Ti": 3}, "rise_in_the_cell's_pressure_on_insertion_GPa": 0.45, "estimated_change_at_a_relaxed_volume_eV": {"solution_energy": -0.01, "barrier": 0.0}, "at_the_top": {"neighbours": {"N": {"count": 4, "shortest_Å": 2.03, "mean_Å": 2.07}, "Si": {"count": 1, "shortest_Å": 2.6, "mean_Å": 2.6}, "Ti": {"count": 7, "shortest_Å": 2.67, "mean_Å": 3.0}}, "charge_e": 1.68, "volume_Å³": 14.2, "moment_μB": 0.0}, "moving_most_across_the_top": "N, 3.0 Å from the guest", "at_the_end": {"neighbours": {"N": {"count": 5, "shortest_Å": 2.01, "mean_Å": 2.11}, "Si": {"count": 1, "shortest_Å": 2.61, "mean_Å": 2.61}, "Ti": {"count": 7, "shortest_Å": 2.81, "mean_Å": 2.96}}, "charge_e": 1.69, "volume_Å³": 14.3, "moment_μB": 0.0}, "jump_Å": 2.12, "neighbours_left_behind": 7, "other_atoms_that_moved_over_1_Å": ["Si 1.0"], "band": [[0.0, 0.0], [0.0, 0.02], [0.5, 0.67], [0.9, 1.15], [1.4, 1.41], [1.6, 1.76], [1.8, 1.52], [1.9, 1.51], [2.0, 1.6], [2.0, 0.95], [2.1, 0.74]], "other_bands'_tops_eV": ["1.91", "1.88 (unfinished)", "1.91 (unfinished)", "2.91 (unfinished)"], "proposed_paths_that_gave_no_band": 1, "moved_with_spin": false, "rise_in_the_cell's_pressure_from_start_to_top_GPa": 0.0}}, {"cell": 3, "solution_energy_eV": {"r²SCAN": 0.12, "PBEsol": -0.4, "RPBE": 0.29}, "barrier_eV": {"r²SCAN": 1.25, "PBEsol": 1.13, "RPBE": 1.21}, "top_over_the_element_eV": {"r²SCAN": 1.36, "PBEsol": 0.73, "RPBE": 1.5}, "end_over_start_eV": {"r²SCAN": 0.76, "PBEsol": 0.73, "RPBE": 0.7}, "log10_of_the_hop's_rate_per_s": {"100 °C": {"r²SCAN": -3.9, "PBEsol": -2.4, "RPBE": -3.5, "spread": 1.5}, "400 °C": {"r²SCAN": 3.8, "PBEsol": 4.7, "RPBE": 4.1, "spread": 0.9}}, "in_r²SCAN": {"start's_distance_from_the_void_Å": 0.9, "at_the_start": {"neighbours": {"N": {"count": 4, "shortest_Å": 2.07, "mean_Å": 2.13}, "Si": {"count": 1, "shortest_Å": 3.07, "mean_Å": 3.07}, "Ti": {"count": 8, "shortest_Å": 2.72, "mean_Å": 2.92}}, "charge_e": 1.22, "volume_Å³": 15.3, "moment_μB": 0.0}, "host_atoms_displaced_over_1_Å_at_the_start": {}, "rise_in_the_cell's_pressure_on_insertion_GPa": 0.57, "estimated_change_at_a_relaxed_volume_eV": {"solution_energy": -0.01, "barrier": 0.01}, "at_the_top": {"neighbours": {"N": {"count": 5, "shortest_Å": 2.04, "mean_Å": 2.31}, "Si": {"count": 1, "shortest_Å": 2.84, "mean_Å": 2.84}, "Ti": {"count": 9, "shortest_Å": 2.71, "mean_Å": 3.1}}, "charge_e": 1.23, "volume_Å³": 17.2, "moment_μB": 0.0, "atoms_near": "N -0.85 -0.59 1.76; N 1.04 0.77 -1.65; N -0.66 -1.86 -0.86; N -0.56 2.18 1.30; N 1.77 0.38 1.97; Ti 1.39 2.32 0.23; Ti -0.52 -0.69 -2.59; Ti -0.86 -2.46 1.05; Si -0.96 0.99 2.48; Ti 1.29 -2.56 -0.96; N 1.05 -2.59 1.25; Ti 2.60 -1.29 1.20; Ti 2.92 0.22 -1.18; Ti 0.71 -1.05 3.10; Ti -3.37 -0.01 -0.86; Ti 0.18 2.34 -2.59; N 1.29 -1.70 -2.86"}, "moving_most_across_the_top": "N, 2.7 Å from the guest", "at_the_end": {"neighbours": {"N": {"count": 5, "shortest_Å": 1.97, "mean_Å": 2.15}, "Si": {"count": 1, "shortest_Å": 3.02, "mean_Å": 3.02}, "Ti": {"count": 7, "shortest_Å": 2.67, "mean_Å": 2.82}}, "charge_e": 1.56, "volume_Å³": 13.3, "moment_μB": 0.0}, "jump_Å": 2.74, "neighbours_left_behind": 9, "other_atoms_that_moved_over_1_Å": [], "band": [[0.0, 0.0], [0.4, 0.35], [0.8, 1.15], [1.1, 1.17], [1.4, 0.96], [1.6, 0.97], [2.0, 1.22], [2.3, 0.97], [2.6, 0.75], [2.7, 0.72]], "other_bands'_tops_eV": ["1.64", "2.41 (unfinished)", "4.05 (unfinished)"], "moved_with_spin": false, "rise_in_the_cell's_pressure_from_start_to_top_GPa": -0.24}}, {"cell": 3, "solution_energy_eV": {"PBEsol": -1.49, "RPBE": -0.23}, "barrier_eV": {"RPBE": 1.8}, "top_over_the_element_eV": {"PBEsol": 0.55, "RPBE": 1.58}, "end_over_start_eV": {"PBEsol": 0.93, "RPBE": 0.68}, "log10_of_the_hop's_rate_per_s": {"100 °C": {"r²SCAN": -14.6, "PBEsol": -14.7, "RPBE": -11.5, "spread": 3.2}, "400 °C": {"r²SCAN": -2.1, "PBEsol": -2.2, "RPBE": -0.3, "spread": 1.9}}, "in_r²SCAN": {"start's_distance_from_the_void_Å": 2.3, "at_the_start": {"neighbours": {"N": {"count": 6, "shortest_Å": 2.07, "mean_Å": 2.17}, "Si": {"count": 1, "shortest_Å": 3.04, "mean_Å": 3.04}, "Ti": {"count": 8, "shortest_Å": 2.87, "mean_Å": 3.05}}, "charge_e": 2.27, "volume_Å³": 11.0, "moment_μB": 0.0}, "host_atoms_displaced_over_1_Å_at_the_start": {"N": 1, "Ti": 1}, "rise_in_the_cell's_pressure_on_insertion_GPa": -1.62, "estimated_change_at_a_relaxed_volume_eV": {"solution_energy": -0.05, "barrier": 0.05}, "at_the_top": {"neighbours": {"N": {"count": 5, "shortest_Å": 1.92, "mean_Å": 2.14}, "Ti": {"count": 10, "shortest_Å": 2.65, "mean_Å": 3.2}}, "charge_e": 2.06, "volume_Å³": 12.8, "moment_μB": 0.0, "atoms_near": "N 0.56 -1.64 0.82; N -1.57 1.14 0.71; N 0.14 1.61 -1.40; N 1.87 0.97 0.83; N -0.22 -1.33 -1.86; Ti 2.06 1.06 -1.29; Ti -0.41 0.30 -2.82; Ti 2.38 -0.99 1.44; Ti -1.61 2.37 -0.88; Ti -0.20 -2.97 -0.60; N -0.30 0.50 3.06; Ti -0.61 2.49 1.90; Ti -2.17 0.48 2.42; N -2.11 -2.58 0.00; N -2.22 1.02 -2.44; Ti 1.86 -1.80 -2.49"}, "moving_most_across_the_top": "the guest", "at_the_end": {"neighbours": {"N": {"count": 5, "shortest_Å": 1.94, "mean_Å": 2.1}, "Ti": {"count": 10, "shortest_Å": 2.82, "mean_Å": 3.15}}, "charge_e": 2.06, "volume_Å³": 12.4, "moment_μB": 0.0}, "jump_Å": 3.29, "neighbours_left_behind": 10, "other_atoms_that_moved_over_1_Å": ["Ti 3.1"], "band": [[0.0, 0.0], [0.2, 0.24], [0.3, 0.71], [0.9, 1.13], [1.4, 1.56], [1.6, 1.8], [1.7, 1.34], [1.9, 1.62], [2.7, 1.95], [3.2, 1.19], [3.3, 0.9]], "other_bands'_tops_eV": ["2.47 (unfinished)", "2.54 (unfinished)", "2.68 (unfinished)", "2.99 (unfinished)"], "moved_with_spin": false, "rise_in_the_cell's_pressure_from_start_to_top_GPa": 1.11}}], "run_times": ["a search for paths on the learned potential PET-MAD-S 1.6 (121 atoms): 5,640 s on 16 vCPUs (AMD EPYC).", "r²SCAN relaxations and elastic bands in our DFT code, for a guest in a void, 12 runs (121 atoms): 318 to 4,360 s each on 16 vCPUs (AMD EPYC, AMD EPYC 9755, Intel Xeon, Intel Xeon 6975P-C).", "searches for saddles and their ends with a learned potential, and not DFT, 7 runs (121 atoms): 43 to 162 s each on one shared H100.", "r²SCAN relaxations and elastic bands in our DFT code, for a guest in a void, 5 runs (121 atoms): 15 to 55 s each on one H100.", "searches for lower electronic states, and single points in r²SCAN, PBEsol and RPBE, in our DFT code, 5 runs (121 atoms): 4,159 to 11,055 s each on 16 vCPUs (AMD EPYC 9755, Intel Xeon).", "a search for paths on the learned potential PET-MAD-S 1.6 (121 atoms): 1,525 s on 4 vCPUs (AMD EPYC).", "searches for lower electronic states, and single points in r²SCAN, PBEsol and RPBE, in our DFT code, 2 runs (120 to 121 atoms): 41 to 117 s each on one H100.", "r²SCAN relaxation of an element's crystal in our DFT code (1 atoms): 11 s on 8 vCPUs (AMD EPYC).", "PBEsol relaxation of an element's crystal in our DFT code (1 atoms): 8 s on 8 vCPUs (AMD EPYC).", "RPBE relaxation of an element's crystal in our DFT code (1 atoms): 9 s on 8 vCPUs (AMD EPYC).", "searches for lower electronic states, and single points in r²SCAN, PBEsol and RPBE, in our DFT code, 2 runs (120 atoms): 40 to 43 s each on one H200."]}